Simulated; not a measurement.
{"formula": "HfFeP", "space_group": "Pnma", "property": "plasma frequency and Fermi velocity", "method": {"name": "r²SCAN", "program": "The DFT code and BoltzTraP2 26.3.1", "known_error": "In our tests on 28 metals, its plasma frequencies missed the measured ones by 13% in the median and were mostly too high, most of all in the magnets Fe and FeSn, at 1.7 and 2.6 times the measured."}, "notes": ["BoltzTraP2 interpolated the bands from 2444 irreducible k-points. The sums over the Fermi surface are at 300 K, without spin–orbit coupling. The plasma frequency is Drude's, unscreened. All electrons are taken to have one mean free path λ, which isn't calculated. Correlations that make electrons heavier are left out.", "These are the figures of the magnetic order that is given, and can change much with that order.", "The remaining notes are on the crystal's structure and ground state.", "r²SCAN puts the magnetic metals Cr, Fe and Co too low in energy beside many of their compounds, so one that has been made can seem unstable, most of all where that element is among its competing phases.", "r²SCAN can give a metal moments that are too large, or that the real one lacks, and can choose the wrong order."], "values": {"plasma_frequency_eV": 2.13, "rms_fermi_velocity_1e5_m_per_s": 2.6, "resistivity_times_mean_free_path_1e-16_ohm_m2": 29.9, "lowest_plasma_frequency_eV": 1.84, "highest_plasma_frequency_eV": 2.33, "resistivity_times_mean_free_path_along_best_axis_1e-16_ohm_m2": 25.8, "resistivity_times_mean_free_path_along_worst_axis_1e-16_ohm_m2": 38.4}, "structure": {"cell": {"a": 6.339, "b": 3.553, "c": 7.484}, "sites": [["Hf", "4c", 0.032, 0.25, 0.1732], ["Fe", "4c", 0.1334, 0.25, 0.5642], ["P", "4c", 0.2677, 0.25, 0.8746]], "relaxed_in": "r²SCAN", "starting_structure": "a calculated one from the Materials Project"}, "ground_state": {"method": "r²SCAN", "program": "dft", "energy_above_hull_meV_per_atom": 19, "magnetic_order": "antiferromagnetic"}, "notes_on_the_results": {"notes": ["The plasma frequency is 2.33 eV along a, 2.21 along b and 1.84 along c, with a root mean square of 2.13.", "The resistivity times λ is 25.8 × 10⁻¹⁶ Ω m² along a, 28.0 along b and 38.4 along c, with a harmonic mean of 29.9.", "The remaining notes are on the crystal's structure and ground state.", "The crystal lies 19 meV per atom above another structure of this formula, one built by analogy with a form of HfRuP, in space group P-62m."]}, "run_times": {"this_property": ["r²SCAN single point with band energies, 11 runs (12 atoms, 540 k-points, spin-polarised): from 35 s (bands at 320 k-points) to 63 s (bands at 611 k-points) on 16 vCPUs (AMD EPYC), summing to 9.2 min.", "BoltzTraP2, band interpolation and Boltzmann transport, 4 runs (12 atoms, 12 bands): from 4 s (126 irreducible k-points) to 38 s (2,444 irreducible k-points) on 4 vCPUs (AMD EPYC), summing to 53 s.", "Together these used 2.5 vCPU-hours."]}}